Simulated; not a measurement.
{"formula": "La4AmN5", "space_group": "I4", "property": "plasma frequency and Fermi velocity", "method": {"name": "r²SCAN", "program": "The DFT code and BoltzTraP2 26.3.1", "known_error": "In our tests on 28 metals, its plasma frequencies missed the measured ones by 13% in the median and were mostly too high, most of all in the magnets Fe and FeSn, at 1.7 and 2.6 times the measured."}, "notes": ["BoltzTraP2 interpolated the bands from 414 irreducible k-points. The sums over the Fermi surface are at 300 K, without spin–orbit coupling, averaged over magnetic domains. The plasma frequency is Drude's, unscreened. All electrons are taken to have one mean free path λ, which isn't calculated. Correlations that make electrons heavier are left out.", "In reality an actinide's 5f bands are much changed by spin–orbit coupling and by correlation, which are left out, so these figures are only a rough guide wherever those bands reach the Fermi level.", "These are the figures of the magnetic order that is given, and can change much with that order.", "The remaining notes are on the crystal's structure and ground state.", "Nearly all the compounds of Am from which the hull is built are copies of like elements' compounds, so a missing competing phase is likelier than usual.", "A partly filled 5f shell has several states in r²SCAN, and a calculation can end in one that is up to 0.1 eV per atom above the lowest, with another gap and another ranking of the magnetic orders. In our tests, r²SCAN's volumes for metals with moments on americium ran from 4 to 15% too large. In our tests against measurement, r²SCAN bound trivalent americium too weakly, by about 0.8 eV for each Am atom, and tetravalent by 0.4. So it can make americium divalent where it really isn't.", "The ground state's moments on americium are the spins alone, without the orbital moments that spin–orbit coupling brings. In trivalent americium, the usual kind, the orbital moment cancels the spin, so americium may really have no moment.", "DFT can miss strong correlation in the 5f bands of americium, so the real states at the Fermi level may be quite different.", "r²SCAN can give a metal moments that are too large, or that the real one lacks, and can choose the wrong order."], "caution": "Some of these results are doubtful; see the notes after them.", "values": {"plasma_frequency_eV": 0.63, "rms_fermi_velocity_1e5_m_per_s": 1.73, "resistivity_times_mean_free_path_1e-16_ohm_m2": 273, "lowest_plasma_frequency_eV": 0.57, "highest_plasma_frequency_eV": 0.66, "resistivity_times_mean_free_path_along_best_axis_1e-16_ohm_m2": 204, "resistivity_times_mean_free_path_along_worst_axis_1e-16_ohm_m2": 328}, "structure": {"cell": {"a": 8.173, "c": 5.444}, "sites": [["La", "8c", 0.1008, 0.2982, 0], ["Am", "2a", 0, 0, 0.4966], ["N", "2a", 0, 0, 0.0747], ["N", "8c", 0.0956, 0.292, 0.5372]], "relaxed_in": "r²SCAN", "starting_structure": "a guess, made by putting other elements into another crystal's structure, with its cell estimated from like compounds, by learned potentials and a fit to DFT's volumes"}, "ground_state": {"method": "r²SCAN", "program": "dft", "energy_above_hull_meV_per_atom": 35, "magnetic_order": "antiferromagnetic", "kind_of_order_is_decided_in_this_method": false}, "notes_on_the_results": {"notes": ["The plasma frequency is 0.66 eV in the ab plane and 0.57 along c, with a root mean square of 0.63. On their own k-mesh, these sums have 0.093 states per eV and atom at the Fermi level.", "The resistivity times λ is 328 × 10⁻¹⁶ Ω m² in the ab plane and 204 along c, with a harmonic mean of 273.", "In this method it has few carriers, whose number rests on a slight overlap of the bands, so these figures are only rough.", "The remaining notes are on the crystal's structure and ground state.", "The magnetic order is undecided, since the lowest states are too close to rank with confidence.", "In its magnetic order, a distortion strains the crystal by up to 0.9% and shifts atoms by up to 0.05 Å, which is averaged out in the structure that is given.", "The ground state's bands, in r²SCAN, touch or overlap only slightly, and that functional can close a real gap.", "Spin–orbit coupling takes the ground state's density of states at the Fermi level from 0.09 to 0.20 per eV per atom."]}, "run_times": {"this_property": ["r²SCAN single point with band energies, 5 runs (20 atoms, 288 k-points, spin-polarised): from 2.5 min (bands at 60 k-points) to 6.3 min (bands at 414 k-points) on 16 vCPUs, summing to 20 min.", "BoltzTraP2, band interpolation and Boltzmann transport, 3 runs (20 atoms, 10 bands): from 3 s (60 irreducible k-points) to 4 s (414 irreducible k-points) on 4 vCPUs (Intel Xeon), summing to 11 s.", "Together these used 5.3 vCPU-hours."]}}